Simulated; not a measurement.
{"formula": "Ni3Au3Te8", "space_group": "R-3m", "property": "band gap", "method": {"name": "HSE06, without phonons or spin–orbit coupling", "program": "dft", "known_error": "In our tests HSE06 left no gap in two magnets that are measured to have one of about 1 eV or more."}, "notes": ["The calculation keeps the crystal's symmetry, so it could miss a gap that needs orbitals or charges to order, or atoms to pair."], "caution": "The crystal's structure or ground state is in some doubt; see the notes after the results.", "structure": {"cell": {"a": 7.761, "c": 19.86}, "sites": [["Ni", "9d", 0.5, 0, 0.5], ["Au", "3a", 0, 0, 0], ["Au", "6c", 0, 0, 0.3681], ["Te", "6c", 0, 0, 0.2343], ["Te", "18h", 0.1528, 0.8472, 0.0945]], "relaxed_in": "r²SCAN+rVV10", "starting_structure": "a calculated one from the Alexandria database"}, "values": {"band_gap_eV": 0.0, "sizes_of_the_largest_moments_within_atomic_spheres_μB": {"Ni": 0.97}}, "ground_state": {"method": "r²SCAN+rVV10", "program": "dft", "energy_above_hull_meV_per_atom": 75, "band_gap_eV": 0.0, "band_gap_with_spin_orbit_eV": 0.0, "magnetic_order": "antiferromagnetic", "kind_of_order_is_decided_in_this_method": false}, "notes_on_the_results": {"notes": ["The remaining notes are on the crystal's structure and ground state.", "The magnetic order is undecided, since the lowest states are too close to rank with confidence. Only some starts reach its moments, and DFT often gives such a metal moments that the real one lacks, so this one's may not be real."]}, "run_times": {"this_property": ["HSE06 single point with band energies (28 atoms, 16 k-points, bands at 3 k-points, spin-polarised): 3.1 min on 32 vCPUs (Intel Xeon).", "PBEsol+U single point (28 atoms, 4 k-points, spin-polarised): 26 s on 4 vCPUs (Intel Xeon).", "HSE06 single point (28 atoms, 16 k-points, spin-polarised): 3.4 min on 32 vCPUs (Intel Xeon).", "Together these used 3.5 vCPU-hours."]}}